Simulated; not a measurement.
{"formula": "Ni2CoSb", "space_group": "P4/mmm", "property": "Mössbauer parameters", "of": {"nucleus": "121Sb"}, "method": {"name": "r²SCAN", "program": "dft", "known_error": "In our tests its isomer shifts missed 16 measured ones by 0.5 mm/s on average, and its quadrupole couplings missed 83 measured ones of various elements, three of them Sb's, by 10% in the median."}, "notes": ["The parameters are for atoms at rest. Velocities are for the γ ray of 37.13 keV. The coupling is eQVzz, for the ground level's tabulated quadrupole moment Q of −543 mb (Stone, IAEA, INDC(NDS)-0833, 2021).", "The hyperfine field rests on the calculated magnetic order, leaves out its orbital and dipolar parts, and isn't given as a value. At Sb in Pd₂MnSb it was 15% too large (Phys. Rev. C 13, OSTI 7362589).", "The isomer shift is against InSb, from the density at the nucleus by a straight line that is fitted to the measured shifts of 16 sites. In our tests that line put InSb itself at +0.47 mm/s, and not at zero. How well it ranks similar crystals hasn't been tested.", "Spin–orbit coupling is left out, which can move the gradients at and beside Sb. In our tests it moved some heavy elements' by next to nothing, and Bi's in Bi₂Se₃ by over half.", "The gradients are those of the magnetic state, whose order, uneven filling of the orbitals or slight distortion can give a site a gradient or an asymmetry that the structure's symmetry forbids.", "The remaining notes are on the crystal's structure and ground state.", "r²SCAN puts the magnetic metals Cr, Fe and Co too low in energy beside many of their compounds, so one that has been made can seem unstable, most of all where that element is among its competing phases.", "r²SCAN can give a metal moments that are too large, or that the real one lacks, and can choose the wrong order."], "structure": {"cell": {"a": 3.673, "c": 3.768}, "sites": [["Ni", "2e", 0, 0.5, 0.5], ["Co", "1a", 0, 0, 0], ["Sb", "1c", 0.5, 0.5, 0]], "relaxed_in": "r²SCAN", "starting_structure": "a calculated one from the Alexandria database"}, "values": {"sites": {"Sb": {"isomer_shift_mm_per_s": 3.12, "quadrupole_coupling_mm_per_s": -0.75, "Vzz_1e21_V_per_m2": 1.72, "asymmetry": 0, "Vzz_axis": "along c", "contact_hyperfine_field_T": null}}}, "ground_state": {"method": "r²SCAN", "program": "dft", "energy_above_hull_meV_per_atom": 148, "magnetic_order": "ferromagnetic"}, "notes_on_the_results": {"notes": ["At Sb the calculation gives a contact hyperfine field of +5.3 T, counted as positive along the crystal's net spin moment.", "By Löwdin's projections, Sb's valence shell holds 1.61 s and 3.67 p electrons, of which the p orbital along the axis of Vzz holds 1.24 electrons, and the two across it 1.21 each on average. These counts move charge from anions to cations, so they compare only between sites with like neighbours, and to about 0.03 electron. In our tests an imbalance of under 0.2 electron followed the gradient poorly. In a few test crystals an s electron was worth about −19 mm/s of shift, and a p electron +1."]}, "run_times": {"this_property": ["r²SCAN single point with electric field gradients, 2 runs (4 atoms, spin-polarised): 43 s (7,260 k-points) and 79 s (18,900 k-points) on 16 vCPUs (AMD EPYC).", "r²SCAN single point (4 atoms, 3,888 k-points, spin-polarised): 2.0 min on 4 vCPUs (AMD EPYC).", "Together these used 41 vCPU-minutes."]}}